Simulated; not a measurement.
{"formula": "VPd2Au6", "space_group": "C2/m", "property": "Mössbauer parameters", "of": {"nucleus": "197Au"}, "method": {"name": "r²SCAN", "program": "dft", "known_error": "Those of linear gold(I) were 11 to 38% too small, and those of square-planar gold(III) up to 1.9 mm/s off, most of all where the measured one is near zero. These runs use the DFT code's usual PAW data, as the ground state did."}, "notes": ["The hyperfine field rests on the calculated magnetic order, leaves out its orbital and dipolar parts, which can be as large, and isn't given as a value. It has hardly been tested at this nucleus, and may be several times off.", "Spin–orbit coupling is left out, which can move the gradients at and beside Au. In our tests it moved some heavy elements' by next to nothing, and Bi's in Bi₂Se₃ by over half.", "The gradients are those of the magnetic state, whose order, uneven filling of the orbitals or slight distortion can give a site a gradient or an asymmetry that the structure's symmetry forbids.", "The remaining notes are on the crystal's structure and ground state.", "r²SCAN can give a metal moments that are too large, or that the real one lacks, and can choose the wrong order."], "caution": "Some of these results are doubtful; see the notes after them.", "values": {"sites": {"Au1": {"isomer_shift_mm_per_s": null, "quadrupole_splitting_mm_per_s": 0.45, "Vzz_1e21_V_per_m2": 4.13, "asymmetry": 0.43, "Vzz_axis": "along its bonds to Au and V", "contact_hyperfine_field_T": null}, "Au2": {"isomer_shift_mm_per_s": null, "quadrupole_splitting_mm_per_s": -0.36, "Vzz_1e21_V_per_m2": -3.19, "asymmetry": 0.6, "Vzz_axis": "along b", "contact_hyperfine_field_T": null}, "Au3": {"isomer_shift_mm_per_s": null, "quadrupole_splitting_mm_per_s": -1.19, "Vzz_1e21_V_per_m2": -10.7, "asymmetry": 0.54, "Vzz_axis": "at 90° to its shortest bond (to V)", "contact_hyperfine_field_T": null}}}, "structure": {"cell": {"a": 12.267, "b": 3.976, "c": 6.479, "beta": 108.51}, "sites": [["V", "2a", 0, 0, 0], ["Pd", "4i", 0.4467, 0, 0.673], ["Au", "4i", 0.108, 0, 0.6705], ["Au", "4i", 0.2202, 0, 0.3336], ["Au", "4i", 0.3395, 0, 0.9964]], "relaxed_in": "r²SCAN", "starting_structure": "a calculated one from the Alexandria database"}, "ground_state": {"method": "r²SCAN", "program": "dft", "energy_above_hull_meV_per_atom": 4, "magnetic_order": "antiferromagnetic"}, "notes_on_the_results": {"notes": ["The parameters are for atoms at rest. Velocities are for the γ ray of 77.3 keV. The splitting has the sign of eQVzz, for the ground level's tabulated quadrupole moment Q of +547 mb (Stone, IAEA, INDC(NDS)-0833, 2021). A site's number counts its element's sites in the structure's order.", "At Au1 the isomer shift comes out as +0.46 mm/s.", "At Au1 the calculation gives a contact hyperfine field of size 4.1 T.", "At Au2 the isomer shift comes out as +0.38 mm/s.", "At Au2, a coarser mesh of k-points changes the quadrupole splitting by 0.02 mm/s.", "At Au2 the calculation gives a contact hyperfine field of size 14.0 T.", "At Au3 the isomer shift comes out as +1.23 mm/s.", "At Au3 the calculation gives a contact hyperfine field of size 20.9 T.", "By Löwdin's projections in the DFT code, Au1's d orbitals hold 9.74 electrons, and dxy + dx²−y² − (dxz + dyz)/2 − dz² is +0.03, with z along the axis of Vzz; Au2's d orbitals hold 9.74 electrons, and dxy + dx²−y² − (dxz + dyz)/2 − dz² is 0.00, with z along the axis of Vzz; Au3's d orbitals hold 9.73 electrons, and dxy + dx²−y² − (dxz + dyz)/2 − dz² is −0.01, with z along the axis of Vzz. These counts move charge from anions to cations, so they compare only between sites with like neighbours, and to about 0.03 electron. A positive imbalance makes Vzz more positive, but uneven p orbitals, which aren't counted, often outweigh it.", "The isomer shift is against a source in Pt, from the density at the nucleus by a straight line that is fitted to the measured shifts of 12 sites. It misses those by nearly a fifth of their range, so the shift isn't given as a value."]}, "run_times": {"this_property": ["r²SCAN single point with electric field gradients (18 atoms, 720 k-points, spin-polarised): 7.3 min on 60 vCPUs (Intel Xeon).", "r²SCAN single point with electric field gradients on a coarser k-mesh as a check (18 atoms, 336 k-points, spin-polarised): 8.2 min on 16 vCPUs (Intel Xeon).", "r²SCAN single point (18 atoms, 336 k-points, spin-polarised): 4.5 min on 16 vCPUs (AMD EPYC).", "Together these used 11 vCPU-hours."]}}